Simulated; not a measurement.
{"formula": "SrMnIrO6", "space_group": "P312", "property": "lattice thermal conductivity", "of": {"temperature_K": 300}, "method": {"name": "the phonons' Boltzmann equation with three-phonon, four-phonon and isotope scattering but none by spins, and wave-like tunnelling between branches, on forces from r²SCAN+U", "program": "The DFT code, phono3py 4.13 and FourPhonon 1.3, with our own scripts for the force constants", "known_error": "In our test of r²SCAN near 300 K on 44 crystals that are bonded in three dimensions, it lay typically 13% above single crystals' measured values and 50% above polycrystals', and one in ten was off by a factor of 2. None of those was a metal or a magnet, or held hydrogen."}, "notes": ["The crystal is taken as perfectly ordered, and any mixing of its elements on one kind of site, as in a solid solution, would usually lower the conductivity, and greatly if their masses differ widely.", "The conductivity is a mean over directions, for the perfect lattice as it is at 0 K, whether or not that survives to this temperature.", "The force constants were fitted to the forces in 78 randomly displaced supercells, with Born charges found by perturbation theory with PBEsol+U, on the crystal as relaxed in that, with a U of 2.5 eV on Ir and 3.9 eV on Mn.", "The forces are those of the antiferromagnetic state that was calculated, at 0 K. Heat that the spins carry is left out, and so is their scattering of phonons. That scattering would lower the lattice's part, above all where the spins are disordered. In our test at 300 K, MnF₂, MnO and MnTe, and NiO and Fe₂O₃ with a U, came out at 0.7 to 1.4 times their measured conductivities, but Cr₂O₃ at 3.4 times.", "The strongest bonds set the cubic forces' share, which says little of a loosely held atom.", "The carriers' medians are weighted by the heat that each mode carries, and that of the free path needn't be the product of the other two. These medians follow whichever modes still carry the heat, so more scattering can raise them.", "The carriers' speed along a direction is only its part that way, and the figures that name no direction are of the mean.", "Branches are counted from the lowest at each wavevector.", "The phonons' mesh has 1,089 wavevectors, and a listed mode's share of the heat is that of all its equivalent wavevectors together. The modes nearest Γ also stand for the longer waves that the mesh misses, so their shares, and those of the lowest frequencies, depend on the mesh.", "Tunnelling between branches is in the conductivity, and is left out of the shares of the heat and of the medians.", "The grains' walls are taken to scatter every phonon. The values by axis within one grain include tunnelling.", "The heat capacity and the diffusivity too are the vibrations' alone.", "Wavevectors q are in the reciprocal axes of the conventional cell.", "The values leave out spin–orbit coupling.", "The remaining notes are on the crystal's structure and ground state.", "The magnetic orders were compared without spin–orbit coupling, which is strong on Ir, and can change which is lowest.", "r²SCAN+U can choose the wrong magnetic order, or give one to a crystal that really has none."], "caution": "The crystal's structure or ground state is in some doubt; see the notes after the results.", "values": {"conductivity_W_per_m_K": 7.1, "conductivity_by_axis_W_per_m_K": {"a": 8.6, "b": 8.6, "c": 4.1}, "isotopically_pure_conductivity_W_per_m_K": 7.1, "conductivity_in_100_nm_grains_W_per_m_K": 4.8, "conductivity_by_axis_within_one_100_nm_grain_W_per_m_K": {"a": 5.8, "b": 5.8, "c": 2.9}, "frequency_below_which_heat_is_carried_in_100_nm_grains_cm-1": {"50%": 77, "90%": 204}, "percent_of_heat_by_the_lowest_three_branches_in_100_nm_grains": 78, "lattice_thermal_diffusivity_mm2_per_s": 3.1, "isochoric_heat_capacity_MJ_per_m3_K": 2.32, "heat_carriers": {"median_free_path_nm": 29, "median_speed_km_per_s": 2.6, "median_lifetime_ps": 12, "percent_of_heat_capacity_that_carries_half_the_heat": 1.9}, "heat_carriers_along_the_best_direction": {"median_speed_km_per_s": 2.1, "median_lifetime_ps": 11, "percent_of_heat_capacity_that_carries_half_the_heat": 1.1}, "heat_carriers_along_the_worst_direction": {"median_speed_km_per_s": 1.6, "median_lifetime_ps": 13, "percent_of_heat_capacity_that_carries_half_the_heat": 0.91}, "frequency_below_which_heat_is_carried_cm-1": {"50%": 69, "90%": 150}, "percent_of_heat_by_frequency_cm-1": {"0 to 50": 30, "50 to 100": 51, "100 to 150": 9, "150 to 200": 3, "200 to 250": 2, "250 to 300": 1, "over 300": 4}, "percent_of_heat_by_branch": {"1": 22, "2": 27, "3": 35, "4": 2, "5": 2, "6": 3, "7 to 27": 9}, "modes_that_carry_the_most_heat": [{"branch": 3, "at": "q = (1/11, 0, 0)", "equivalent_wavevectors": 6, "frequency_cm-1": 42, "speed_km_per_s": 6.0, "lifetime_ps": 56, "percent_of_heat": 9.4}, {"branch": 1, "at": "q = (1/11, 0, 1/9)", "equivalent_wavevectors": 12, "frequency_cm-1": 26, "speed_km_per_s": 2.8, "lifetime_ps": 44, "percent_of_heat": 2.9}, {"branch": 3, "at": "q = (1/11, 0, 1/9)", "equivalent_wavevectors": 12, "frequency_cm-1": 50, "speed_km_per_s": 5.3, "lifetime_ps": 12, "percent_of_heat": 2.9}, {"branch": 3, "at": "q = (1/11, 1/11, 0)", "equivalent_wavevectors": 6, "frequency_cm-1": 70, "speed_km_per_s": 5.5, "lifetime_ps": 24, "percent_of_heat": 2.6}, {"branch": 3, "at": "q = (0, 0, 1/9)", "equivalent_wavevectors": 2, "frequency_cm-1": 30, "speed_km_per_s": 4.2, "lifetime_ps": 77, "percent_of_heat": 2.4}, {"branch": 2, "at": "q = (1/11, 0, 1/9)", "equivalent_wavevectors": 12, "frequency_cm-1": 28, "speed_km_per_s": 2.8, "lifetime_ps": 32, "percent_of_heat": 2.2}, {"branch": 3, "at": "q = (2/11, 0, 1/9)", "equivalent_wavevectors": 12, "frequency_cm-1": 84, "speed_km_per_s": 5.0, "lifetime_ps": 14, "percent_of_heat": 2.2}, {"branch": 3, "at": "q = (2/11, 0, 0)", "equivalent_wavevectors": 6, "frequency_cm-1": 81, "speed_km_per_s": 5.3, "lifetime_ps": 17, "percent_of_heat": 1.6}], "heat_capacity_weighted_anharmonic_linewidth_percent_of_frequency": 1.0, "cubic_forces_at_classical_thermal_displacements_percent_of_harmonic": 15, "four_phonon_percent_of_heat_carrying_phonons_scattering": 6, "tunnelling_percent_of_conductivity": 2}, "structure": {"cell": {"a": 5.08, "c": 5.366}, "sites": [["Sr", "1a", 0, 0, 0], ["Mn", "1d", "1/3", "2/3", 0.5], ["Ir", "1f", "2/3", "1/3", 0.5], ["O", "6l", 0.0045, 0.379, 0.6961]], "relaxed_in": "r²SCAN+U (U = 1.7 eV on Mn)", "starting_structure": "a calculated one from the Alexandria database"}, "ground_state": {"method": "r²SCAN+U", "program": "dft", "energy_above_hull_meV_per_atom": 0, "magnetic_order": "antiferromagnetic"}, "notes_on_the_results": {"notes": ["The conductivity would be 6% higher without four-phonon scattering, and unchanged in the relaxation-time approximation.", "Our own correction for the longest sound waves, which phono3py's mesh samples poorly, gives 10% of the conductivity.", "By the fitted force constants, the lowest optical mode at Γ is 123 cm⁻¹, moving the atoms mostly perpendicular to c, with 79% of its kinetic energy on Sr and 12% on Ir; and the lowest mode of the waves that double the cell, at L, is 50 cm⁻¹, moving the atoms mostly perpendicular to c, with 35% of its kinetic energy on Sr, 35% on Ir and 21% on O. A mode can be low because its atoms are heavy, so these shares needn't show which atom is held most loosely.", "A separate calculation of its harmonic spectrum, by frozen waves, found no imaginary mode at its own wavevectors.", "The remaining notes are on the crystal's structure and ground state.", "The crystal has moments on Ir, which has no U, and in our tests on such compounds the gap in r²SCAN+U was typically a third of HSE06's."]}, "run_times": {"this_property": ["Drawing of randomly displaced supercells: 2 s on 4 vCPUs (AMD EPYC).", "r²SCAN+U single point, 82 runs (spin-polarised): from 16 s (54 atoms, 2×2×2 k-mesh) to 70 s (90 atoms, 8 k-points) on 16 vCPUs, summing to 47 min.", "PBEsol+U single point, 7 runs (18 atoms, spin-polarised): from 11 s (48 k-points) to 28 s (256 k-points) on 4 vCPUs (AMD EPYC), summing to 2.3 min.", "PBEsol+U search for the lowest filling of the orbitals (18 atoms, 12 k-points, spin-polarised, light settings): 6 s on 4 vCPUs (AMD EPYC).", "PBEsol+U relaxation (18 atoms, 108 k-points, spin-polarised, 5 steps): 13 s on 16 vCPUs (AMD EPYC).", "PBEsol+U single point with band energies, 3 runs (18 atoms, 256 k-points, spin-polarised): from 12 s (bands at 16 k-points) to 23 s (bands at 87 k-points) on 16 vCPUs (AMD EPYC), summing to 48 s.", "PBEsol+U DFPT permittivity and Born charges with their ground state (18 atoms, 256 k-points, further k-points of its own for the field's response, spin-polarised): 46 s on 16 vCPUs (AMD EPYC).", "phono3py and FourPhonon, phonon Boltzmann transport with three-phonon scattering and randomly sampled four-phonon processes, after a fit of force constants to given forces (9 atoms, 1,089 three-phonon q-points): 5.0 min on 16 vCPUs (AMD EPYC).", "Together these used 14 vCPU-hours."]}}